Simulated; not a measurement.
{"material": "amorphous Ta₀.₈Mg₀.₂O₂.₂ on Si", "family": "amorphous insulators on silicon, germanium and other cubic channels", "design": {"channel": "Si", "host": "Ta", "guest": "Mg", "share": 0.2, "nitrogen": 0}, "what": "one cell of amorphous Ta₀.₈Mg₀.₂O₂.₂", "formula": "Mg6Ta24O66", "method": "Quenched from the melt with the learned potential PET-MAD, which also gave the vibrations, and relaxed with its cell in r²SCAN (our DFT code). The gap with vibrations is from one snapshot, so its difference from the gap at rest is noisy. A gap is at Γ. It passes over one filled level for every 20 anions, and up to as many empty ones that are spread over fewer than ten atoms. The optical permittivity is from r²SCAN in VASP.", "check_against_measurements": {"summary": "This method failed its check, against internal photoemission from one group on 12 channels and photoemission from seven groups on silicon. Between channels, a change in the insulator's conduction edge over the channel's valence edge was 0.68 eV off (root mean square), where 0.5 was allowed and predicting no change gives 0.70. A change of insulator was 0.69 eV off for electrons, against 0.64, and 0.87 for holes, against 0.92. Without silica, both were about twice as far off as predicting no change. Against internal photoemission, the conduction edges of insulators other than silica lay 0.5 eV too low on silicon, on average, and 0.5 eV too high on germanium. Barriers for holes were 0.7 eV too high on average, and Al₂O₃'s and HfO₂'s on silicon 0.9 to 2.3 eV too high. Nine of the alloy channels weren't compared, SiGe among them. The channel's gap, which the barrier for electrons subtracts, is unchecked, as are the density, the permittivity and the bonds.", "properties": {}}, "caveats": ["By our own rule, a cell is partly crystallised if its cations' strongest Bragg peak is over half a perfect crystal's. Glassy ones have 0.15 to 0.4 of it, and some lie between.", "The hybrid's gaps of these glasses can miss those of real films by about 2 eV either way. Silica's is 9.9 eV against a measured 8.9 (Afanas'ev and Stesmans, 2000)."], "quench_ps": 13.8, "partly_crystallised": false, "density_g_cm3": 6.626, "optical_permittivity_zz": 3.799, "gap_ev": {"r2scan": 4.146, "hse06": 5.243, "dielectric_dependent_pbe0": 6.138, "dielectric_dependent_pbe0_with_vibrations": 5.681}, "cations": {"Mg": {"anions_around": 4.5, "median_bond_angstrom": 2.005}, "Ta": {"anions_around": 5.625, "median_bond_angstrom": 1.959}}, "largest_force_left_ev_angstrom": 0.06, "structure_from_learned_potential": {"lattice_angstrom": [[11.133, 0.0, 0.0], [0.0, 11.133, 0.0], [0.0, 0.0, 11.133]], "sites_fractional": [["O", 0.5103, 0.9327, 0.8435], ["O", 0.6231, 0.7641, 0.6904], ["Mg", 0.5431, 0.4298, 0.5398], ["Ta", 0.0176, 0.4794, 0.5787], ["O", 0.0521, 0.4163, 0.4153], ["O", 0.6687, 0.8394, 0.2198], ["O", 0.7946, 0.3495, 0.825], ["O", 0.0783, 0.9326, 0.6969], ["Ta", 0.4579, 0.0841, 0.8122], ["Ta", 0.6131, 0.0077, 0.2311], ["O", 0.2723, 0.5014, 0.2873], ["Ta", 0.5858, 0.6395, 0.3527], ["O", 0.9948, 0.4467, 0.7453], ["Mg", 0.2203, 0.2067, 0.9002], ["O", 0.5359, 0.0603, 0.3626], ["O", 0.9115, 0.8845, 0.3594], ["Ta", 0.0696, 0.2444, 0.4176], ["O", 0.1766, 0.6493, 0.093], ["O", 0.9074, 0.0191, 0.0125], ["O", 0.7502, 0.0492, 0.5054], ["Ta", 0.1716, 0.056, 0.62], ["O", 0.4561, 0.2865, 0.198], ["O", 0.5806, 0.3893, 0.7707], ["Ta", 0.1389, 0.5955, 0.2378], ["Ta", 0.2745, 0.6215, 0.6579], ["O", 0.2239, 0.2725, 0.3235], ["Mg", 0.8166, 0.1323, 0.1058], ["O", 0.6395, 0.7631, 0.9631], ["O", 0.8552, 0.2957, 0.1201], ["O", 0.9865, 0.3033, 0.588], ["O", 0.9027, 0.2211, 0.3827], ["O", 0.0273, 0.311, 0.9303], ["Mg", 0.2448, 0.7036, 0.9443], ["Ta", 0.8438, 0.7451, 0.2873], ["Ta", 0.5227, 0.7586, 0.8242], ["O", 0.294, 0.716, 0.5269], ["O", 0.9817, 0.6511, 0.3022], ["Ta", 0.6804, 0.2423, 0.7281], ["O", 0.6013, 0.1825, 0.8781], ["O", 0.2971, 0.9671, 0.2789], ["Ta", 0.3152, 0.8381, 0.3968], ["Ta", 0.4082, 0.4471, 0.832], ["Ta", 0.5353, 0.7814, 0.0935], ["Ta", 0.7017, 0.492, 0.8757], ["O", 0.2622, 0.9541, 0.5192], ["O", 0.4014, 0.1525, 0.9588], ["O", 0.0625, 0.1058, 0.2884], ["O", 0.6241, 0.5809, 0.5216], ["O", 0.098, 0.1698, 0.763], ["O", 0.7302, 0.6079, 0.2696], ["O", 0.489, 0.9423, 0.1288], ["O", 0.5503, 0.125, 0.6704], ["O", 0.4074, 0.7583, 0.9831], ["O", 0.4198, 0.3097, 0.4759], ["Ta", 0.3687, 0.3626, 0.3209], ["Mg", 0.5977, 0.1424, 0.4996], ["O", 0.3049, 0.0617, 0.7409], ["O", 0.8789, 0.7904, 0.6282], ["Ta", 0.9642, 0.2746, 0.7622], ["O", 0.6638, 0.2968, 0.5694], ["O", 0.1977, 0.2099, 0.5443], ["O", 0.5011, 0.4901, 0.3614], ["O", 0.6305, 0.137, 0.1114], ["O", 0.7562, 0.5841, 0.7487], ["O", 0.6332, 0.3846, 0.011], ["O", 0.1929, 0.1387, 0.0606], ["O", 0.0971, 0.7933, 0.8993], ["O", 0.0945, 0.6586, 0.6763], ["O", 0.5382, 0.5801, 0.8662], ["O", 0.7817, 0.052, 0.258], ["O", 0.0267, 0.0748, 0.5132], ["O", 0.2753, 0.5545, 0.8389], ["O", 0.7271, 0.7526, 0.4348], ["O", 0.1015, 0.9031, 0.1131], ["O", 0.4056, 0.503, 0.6488], ["Ta", 0.0047, 0.7936, 0.7434], ["Ta", 0.1718, 0.0356, 0.1838], ["O", 0.8827, 0.8209, 0.861], ["O", 0.835, 0.5232, 0.9839], ["O", 0.5077, 0.65, 0.1913], ["Ta", 0.5256, 0.2613, 0.0393], ["O", 0.4727, 0.7805, 0.3826], ["Ta", 0.8783, 0.0501, 0.4093], ["Ta", 0.7493, 0.6814, 0.5952], ["O", 0.0477, 0.4613, 0.1603], ["Mg", 0.3015, 0.3372, 0.6042], ["O", 0.3681, 0.7413, 0.7518], ["O", 0.404, 0.3845, 0.9858], ["O", 0.8806, 0.5691, 0.5441], ["O", 0.3337, 0.3032, 0.7744], ["Ta", 0.9434, 0.4051, 0.0453], ["O", 0.8346, 0.1638, 0.7271], ["O", 0.194, 0.4792, 0.586], ["O", 0.2067, 0.7421, 0.3168], ["Ta", 0.9634, 0.8661, 0.0076], ["O", 0.8776, 0.7769, 0.1201]]}, "structure_after_r2scan": {"lattice_angstrom": [[10.847, 0.383, -0.094], [0.383, 11.254, -0.247], [-0.094, -0.247, 11.401]], "sites_fractional": [["O", 0.5084, 0.9409, 0.841], ["O", 0.6113, 0.7571, 0.6963], ["Mg", 0.5464, 0.4345, 0.5308], ["Ta", 0.0219, 0.4717, 0.5891], ["O", 0.0495, 0.4048, 0.4278], ["O", 0.6632, 0.8523, 0.2238], ["O", 0.8055, 0.3475, 0.8324], ["O", 0.0734, 0.9339, 0.6998], ["Ta", 0.4592, 0.0964, 0.8008], ["Ta", 0.6092, 0.025, 0.2207], ["O", 0.2665, 0.493, 0.2868], ["Ta", 0.5854, 0.6298, 0.3509], ["O", 0.0038, 0.4449, 0.7527], ["Mg", 0.2025, 0.1959, 0.9312], ["O", 0.529, 0.0894, 0.3463], ["O", 0.9038, 0.8844, 0.3656], ["Ta", 0.0712, 0.2358, 0.4215], ["O", 0.1636, 0.638, 0.0829], ["O", 0.9113, 0.0205, 0.0176], ["O", 0.7401, 0.0622, 0.4953], ["Ta", 0.1652, 0.0491, 0.6229], ["O", 0.4476, 0.2935, 0.1819], ["O", 0.5954, 0.3957, 0.7754], ["Ta", 0.1342, 0.5953, 0.2281], ["Ta", 0.2747, 0.6229, 0.6591], ["O", 0.2291, 0.2654, 0.3295], ["Mg", 0.8171, 0.1382, 0.111], ["O", 0.6327, 0.7638, 0.9703], ["O", 0.8609, 0.2961, 0.1172], ["O", 0.9866, 0.3007, 0.5946], ["O", 0.9008, 0.2209, 0.3822], ["O", 0.042, 0.3067, 0.9347], ["Mg", 0.2413, 0.6967, 0.9472], ["Ta", 0.8323, 0.7534, 0.2857], ["Ta", 0.5132, 0.7686, 0.83], ["O", 0.2809, 0.7037, 0.5247], ["O", 0.9768, 0.6521, 0.2958], ["Ta", 0.6869, 0.2401, 0.7268], ["O", 0.6027, 0.1907, 0.8739], ["O", 0.3105, 0.9409, 0.285], ["Ta", 0.3104, 0.8204, 0.4031], ["Ta", 0.4171, 0.4464, 0.8205], ["Ta", 0.5264, 0.792, 0.0974], ["Ta", 0.7061, 0.5021, 0.8734], ["O", 0.2496, 0.9392, 0.5174], ["O", 0.3908, 0.1655, 0.9429], ["O", 0.0738, 0.0936, 0.2978], ["O", 0.6304, 0.5767, 0.5157], ["O", 0.111, 0.1653, 0.7682], ["O", 0.7295, 0.6126, 0.2607], ["O", 0.484, 0.9586, 0.1194], ["O", 0.5645, 0.1244, 0.668], ["O", 0.3964, 0.7711, 0.9857], ["O", 0.4341, 0.3069, 0.4694], ["Ta", 0.3683, 0.3551, 0.3164], ["Mg", 0.579, 0.1607, 0.4963], ["O", 0.3181, 0.0558, 0.7158], ["O", 0.8654, 0.795, 0.638], ["Ta", 0.9713, 0.278, 0.7642], ["O", 0.6656, 0.3, 0.5777], ["O", 0.2018, 0.196, 0.5444], ["O", 0.5045, 0.4844, 0.3535], ["O", 0.6307, 0.1436, 0.1025], ["O", 0.7591, 0.5831, 0.7505], ["O", 0.6322, 0.3894, 0.0093], ["O", 0.2031, 0.1171, 0.0773], ["O", 0.0975, 0.7995, 0.8997], ["O", 0.0899, 0.661, 0.6831], ["O", 0.5352, 0.5861, 0.8662], ["O", 0.7828, 0.0577, 0.2539], ["O", 0.0204, 0.0752, 0.5157], ["O", 0.2752, 0.5564, 0.8294], ["O", 0.7265, 0.7465, 0.4378], ["O", 0.1055, 0.8904, 0.12], ["O", 0.4167, 0.5094, 0.6465], ["Ta", 0.9986, 0.8014, 0.7478], ["Ta", 0.1821, 0.0155, 0.1916], ["O", 0.8755, 0.824, 0.8674], ["O", 0.8352, 0.5263, 0.9898], ["O", 0.4974, 0.6715, 0.199], ["Ta", 0.5266, 0.2729, 0.0261], ["O", 0.4765, 0.768, 0.408], ["Ta", 0.8735, 0.054, 0.4078], ["Ta", 0.7446, 0.6825, 0.5955], ["O", 0.0488, 0.4537, 0.1633], ["Mg", 0.3091, 0.3218, 0.5931], ["O", 0.3575, 0.7464, 0.7538], ["O", 0.3975, 0.3925, 0.9702], ["O", 0.8846, 0.5712, 0.5523], ["O", 0.3755, 0.2976, 0.7495], ["Ta", 0.9449, 0.4015, 0.0475], ["O", 0.8489, 0.1631, 0.7237], ["O", 0.1998, 0.4728, 0.5933], ["O", 0.2059, 0.7321, 0.3098], ["Ta", 0.9609, 0.8641, 0.0126], ["O", 0.8757, 0.7866, 0.125]]}, "run_times": ["r²SCAN and HSE06 on the channel's crystal in our DFT code (8 atoms): 26 s on 16 vCPUs (Intel Xeon).", "melt, quench and vibrations of the glass with PET-MAD, 6 runs (96 atoms): 1,979 to 2,067 s each on 4 vCPUs (AMD EPYC).", "r²SCAN relaxation of the glass in our DFT code, 6 runs (96 atoms): 147 to 316 s each on 16 vCPUs (AMD EPYC).", "levels of the glass in our DFT code, once with HSE06 and twice with dielectric-dependent PBE0, 6 runs (96 atoms): 260 to 437 s each on 16 vCPUs (AMD EPYC, Intel Xeon).", "melt and quench of the insulator on the channel with PET-MAD, 10 runs (216 atoms): 671 to 1,313 s each on 16 vCPUs (AMD EPYC).", "r²SCAN relaxation of the stack in our DFT code, 10 runs (216 atoms): 101 to 351 s each on 16 vCPUs (AMD EPYC, Intel Xeon)."]}